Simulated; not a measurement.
{"formula": "CaScBi2", "space_group": "R-3m", "property": "orbital make-up of the electronic states", "method": {"name": "r²SCAN+rVV10, with Löwdin's projections of the states", "program": "our DFT code", "known_error": "In our tests on 61 crystals, our DFT code and VASP agreed within 0.05 eV on a centre and 1 point on a share nine times in ten, but another choice of orbitals often changes a share by 10 to 60% of itself, and typically moves a centre by 0.1 eV, or by 0.3 for an early metal's d and 0.7 for a metal's p."}, "notes": ["Our DFT code projects the states on free atoms' orbitals, made orthogonal by Löwdin's method, and our own script averages over energy, so counts and shares are approximate.", "A shell's centre is the mean energy of the middle 80% of its filled states, over all its element's atoms, and its marks are the means around their 10% and 90% points. Its count includes its share of the bonds, so a formally empty shell has one too.", "Energies are from the Fermi level, and states are counted down to −17 eV. A shell may have gaps between its marks, so its centre is a mean and needn't be a level. Weight in a distant band can pull a mark far out, and the centre too.", "Densities of states are of both spins, and are converged to about 5%, except beside narrow peaks and in dips. Those at the Fermi level are averaged over about 0.1 eV, so beside a steep edge they take in its tail.", "The rest of the states lies in shells that aren't named, such as most elements' outer s, or in no orbital, as between the atoms. Most metals' empty p shells aren't projected on, so their neighbours' counts and shares take in part of that weight.", "The empty d shell of Ca is projected on for the shares, and not for the counts.", "The d shells of Ca and Sc are wide enough to take in part of the neighbours' states, so their weight in the filled states and at the Fermi level can be too high.", "These states are calculated without spin–orbit coupling, which would split Bi 6p."], "structure": {"cell": {"a": 4.324, "c": 22.223}, "sites": [["Ca", "3a", 0, 0, 0], ["Sc", "3b", 0, 0, 0.5], ["Bi", "6c", 0, 0, 0.2415]], "relaxed_in": "r²SCAN+rVV10", "starting_structure": "a calculated one from the Alexandria database"}, "values": {"filled_shells": {"Sc 3d": {"electrons_per_atom": 1.7, "centre_eV": -1.21, "lower_mark_eV": null, "upper_mark_eV": -0.4}, "Bi 6s": {"electrons_per_atom": 1.8, "centre_eV": -10.11, "lower_mark_eV": -10.6, "upper_mark_eV": -9.2}, "Bi 6p": {"electrons_per_atom": 4.2, "centre_eV": -1.48, "lower_mark_eV": -2.9, "upper_mark_eV": -0.4}}, "states_at_the_fermi_level_per_eV_per_atom": 0.44, "mean_states_per_eV_per_atom_in_ranges_from_the_fermi_level": {"−1.5 to 0 eV": 1.05, "−0.3 to 0 eV": 0.61, "0 to 0.3 eV": 0.35, "0 to 1.5 eV": 0.19}, "shares_at_the_fermi_level_percent": {"Bi 6p": 70, "Sc 3d": 14, "Ca 3d": 13, "Bi 6s": 1, "the rest": 3}, "states_at_the_fermi_level_per_eV_per_atom_of_its_element": {"Ca 3d": 0.23, "Sc 3d": 0.25, "Bi 6s": 0.006, "Bi 6p": 0.62}}, "ground_state": {"method": "r²SCAN+rVV10", "program": "our DFT code", "energy_above_hull_meV_per_atom": 71, "magnetic_order": "none"}, "notes_on_the_results": {"notes": ["Part of Sc 3d lies far down, among the s bands, which pull its lower mark down to −5.5 eV, so that isn't given as a value.", "Within 1.5 eV of the Fermi level the density of states, per eV and atom and averaged over about 0.1 eV, is highest (2.01) at −0.70 eV. It stays above half of that from −1.03 to −0.38 eV. Within 1.5 eV of the Fermi level it is lowest (0.076) at +1.05 eV."]}, "run_times": {"this_property": ["Our DFT code, r²SCAN+rVV10 single point with density of states, 2 runs (4 atoms, 10×10×10 k-mesh, 18×18×18 k-mesh for the density of states): 12 to 16 s each on 16 vCPUs (AMD EPYC).", "Of these, the runs added for the analysis of the shells (methods run: r²SCAN+rVV10) used 3.2 vCPU-minutes.", "Of these, the runs added for the analysis of the Fermi level (methods run: r²SCAN+rVV10) used 4.3 vCPU-minutes.", "A calculation may also rest on runs that weren't added for it."]}}